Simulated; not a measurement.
{"formula": "SmOF", "space_group": "Pnma", "property": "lattice thermal conductivity", "of": {"temperature_K": 600}, "method": {"name": "the phonons' Boltzmann equation with three-phonon, four-phonon and isotope scattering, and wave-like tunnelling between branches, on forces from r²SCAN", "program": "Our DFT code, phono3py 4.13 and FourPhonon 1.3, with our own scripts for the force constants", "known_error": "In our tests near 300 K, some in PBEsol, crystals that were too anharmonic for this method or had imaginary modes came out at 0.3 to 4 times the measured value."}, "notes": ["The crystal is taken as perfectly ordered, and any mixing of its elements on one kind of site, as in a solid solution, would usually lower the conductivity, and greatly if their masses differ widely.", "Wavevectors q are in the reciprocal axes of the conventional cell.", "Our tests of these vibrations against measurement had no crystal with a partly filled 4f shell in the core.", "The remaining notes are on the crystal's structure and ground state.", "Sm is calculated as trivalent, with its 4f electrons held in the core, so their moment and levels are left out. Its PAW file is pslibrary's, regenerated with an added f projector that was set by agreement with VASP.", "Sm's empty 4f level may really lie below the conduction band, and narrow the gap.", "The gap in r²SCAN is usually too narrow, unless a real 4f level lies inside it."], "caution": "Some of these results are doubtful; see the notes after them.", "structure": {"cell": {"a": 6.166, "b": 3.758, "c": 6.846}, "sites": [["Sm", "4c", 0.2232, 0.25, 0.0999], ["O", "4c", 0.35, 0.25, 0.419], ["F", "4c", 0.4783, 0.25, 0.8376]], "relaxed_in": "r²SCAN", "starting_structure": "a calculated one from the Open Quantum Materials Database"}, "values": {"conductivity_W_per_m_K": null}, "ground_state": {"method": "r²SCAN", "program": "our DFT code", "energy_above_hull_meV_per_atom": 35, "magnetic_order_without_4f_moments": "none"}, "notes_on_the_results": {"notes": ["The conductivity isn't settled, since at 600 K the calculated widths of its phonons are on average 10.4% of their frequencies, and we trust this perturbation theory only up to 8%. Without four-phonon scattering, whose calculated rates are unsure once they are so high, the mean width would be 5.9%. The fitted force constants give no imaginary phonon.", "The solution itself came to 1.30 W/(m K), as a mean over directions. That and the figures below may be far off, and count as no values. In our tests, crystals that were too anharmonic mostly came out at 0.4 to 0.9 times their measured conductivities, but CuI at 4 times. The force constants were fitted to the forces in 118 randomly displaced supercells, with Born charges found by perturbation theory in our DFT code with r²SCAN.", "By direction, the solution came to 1.14 W/(m K) along a, 1.40 along b and 1.35 along c.", "The heat capacity is 2.99 MJ/(m³ K). In displacements as large as classical thermal motion's, the cubic forces are 20% of the harmonic ones. The strongest bonds set that figure, which says little of a loosely held atom. Over all the modes, most of which carry little heat, the phonons' widths are on average 10.4% of their frequencies, and would be 5.9% without four-phonon scattering. Four-phonon collisions make 35% of the scattering of those that carry the heat.", "Half of the heat is carried by phonons below 72 cm⁻¹, and nine tenths below 405, in a spectrum that reaches 597 and whose widest gap runs from 343 to 389. Half is carried by free paths of over 1.6 nm, in modes that hold 2.1% of the heat capacity. Half is carried by phonons that are faster than 2.2 km/s, and half by those that live longer than 0.77 ps. These medians follow whichever modes still carry the heat, so more scattering can raise them.", "By frequency, in steps of 50 cm⁻¹ from zero, the shares of the heat are 37, 25, 10, 7, 5, 2, 3, 0 and 6%, with 4% above 450. By branch, counted from the lowest at each wavevector, the first 6 carry 13, 21, 20, 6, 3 and 2%, and the other 30 together 34%.", "These are the 8 modes with the largest shares of the heat on this mesh of 637 wavevectors, each with its number of equivalent wavevectors, its frequency, speed and lifetime, and their joint share: branch 3 at q = (0, 0, 1/7), ×2, 39 cm⁻¹, 5.5 km/s, 10 ps, 5.9%; branch 3 at q = (0, 1/13, 0), ×2, 35 cm⁻¹, 5.0 km/s, 6.5 ps, 3.0%; branch 3 at q = (1/7, 0, 1/7), ×4, 54 cm⁻¹, 5.1 km/s, 3.0 ps, 2.7%; branch 2 at q = (1/7, 1/13, 0), ×4, 27 cm⁻¹, 2.5 km/s, 10 ps, 2.3%; branch 2 at q = (0, 1/13, 1/7), ×4, 25 cm⁻¹, 2.6 km/s, 9.1 ps, 2.0%; branch 3 at q = (0, 1/13, 1/7), ×4, 50 cm⁻¹, 4.8 km/s, 2.5 ps, 1.9%; branch 3 at q = (1/7, 0, 0), ×2, 37 cm⁻¹, 4.6 km/s, 4.1 ps, 1.9%; branch 2 at q = (1/7, 1/13, 1/7), ×8, 33 cm⁻¹, 2.6 km/s, 4.0 ps, 1.6%. The modes nearest Γ also stand for the longer waves that the mesh misses, so their shares, and those of the lowest frequencies, depend on the mesh. The four-phonon rates are sampled at random, so the lifetime and share of a mode that is scattered mostly that way can be far off.", "It would be 37% higher without four-phonon scattering, the same with one isotope of each element, and the same by relaxation times, which treat every collision as resisting the flow. Tunnelling between modes gives 41% of it, or 0.53 W/(m K), which is left out of the shares of the heat above. Our own correction for the longest sound waves, which phono3py's mesh samples poorly, gives 7% of the conductivity. In grains of 100 nm, whose walls scatter every phonon, it is 1.23 W/(m K), or 95% as much. That includes 0.53 W/(m K) of tunnelling, which was calculated again with the walls' scattering added to the modes' widths. Of the heat in those grains, tunnelling aside, half is carried below 78 cm⁻¹ and nine tenths below 413, and the lowest three branches carry 50%. With tunnelling, the conductivity within such a grain is 1.09 W/(m K) along a, 1.36 along b and 1.24 along c. Tunnelling isn't calculated again for the mean values without four-phonon scattering and with one isotope of each element, but is held at 0.53 W/(m K).", "By the fitted force constants, the lowest optical mode at Γ is 80 cm⁻¹, moving the atoms mostly along b, with 93% of its kinetic energy on Sm; and the lowest mode of the waves that double the cell, at q = (0, 0, 1/2), is 52 cm⁻¹, moving the atoms mostly along b, with 84% of its kinetic energy on Sm. A mode can be low because its atoms are heavy, so these shares needn't show which atom is held most loosely.", "At 600 K its phonons are strongly damped. Heat then also shifts their frequencies, which is left out, and can change the value by a third or more. The 4f levels of Sm, which scatter phonons and hold heat in a real crystal, are left out.", "A separate calculation of its harmonic spectrum, by frozen waves, found no imaginary mode at its own wavevectors.", "The remaining notes are on the crystal's structure and ground state.", "The crystal lies 35 meV per atom above another structure of this formula, one from the Materials Project in space group R-3m."]}, "run_times": {"this_property": ["Drawing of randomly displaced supercells: 2 s on 4 vCPUs (Intel Xeon).", "Our DFT code, r²SCAN single point, 86 runs: from 10 s (48 atoms, 4 k-points) to 50 s (48 atoms, 2×2×2 k-mesh) on 4 vCPUs (Intel Xeon), summing to 36 min.", "Our DFT code, r²SCAN single point, 36 runs: from 5 s to 43 s (both of those: 60 atoms, 8 k-points) on 16 vCPUs, summing to 7.0 min.", "Our DFT code, r²SCAN DFPT permittivity and Born charges with their ground state (12 atoms, 60 k-points): 72 s on 16 vCPUs (Intel Xeon).", "phono3py and FourPhonon, phonon Boltzmann transport with three-phonon scattering and randomly sampled four-phonon processes, after a fit of force constants to given forces (12 atoms, 637 three-phonon q-points): 3.5 min on 16 vCPUs (AMD EPYC).", "Together these used 5.5 vCPU-hours."]}}